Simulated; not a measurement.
{"formula": "La6AuGa", "space_group": "I4/mmm", "property": "relaxed structure and formation energy", "method": {"name": "r²SCAN", "program": "dft", "known_error": "On alloys and other crystals with few anions or none in our tests, it missed measured formation enthalpies by 0.05 eV per atom and volumes by 1.5% on average. Its competing phases and elements may have used any of our builds. Put on one zero, their energies agreed within 0.13 meV per atom in nine of ten, but about one magnetic run in fifty ended in another state."}, "notes": ["The values with spin–orbit coupling rest on a further run, with no atom moved. All the others leave it out.", "The hull is built from a list of measured and predicted phases of these elements, in the same method. Most of those were relaxed by a learned potential and then loosely by DFT, which in a few left the potential's cell as it was.", "In our tests the cohesive energies of 22 transition metals missed by 0.4 eV per atom on average, and a compound carries its elements' errors in proportion.", "The states at the Fermi level are averaged over about 0.1 eV.", "A label such as La1 counts that element's sites, in the structure's order.", "The formation energy is relative to double hcp La, fcc Au and α-Ga.", "Our list of phases has no other structure of this formula, so none was compared."], "structure": {"cell": {"a": 5.549, "c": 16.072}, "sites": [["La", "4e", 0, 0, 0.2785], ["La", "8g", 0, 0.5, 0.1061], ["Au", "2a", 0, 0, 0], ["Ga", "2b", 0, 0, 0.5]], "relaxed_in": "r²SCAN", "before_relaxation": {"source": "a calculated one from the Alexandria database", "space_group": "I4/mmm", "cell": {"a": 5.409, "c": 17.392}, "sites": [["La", "4e", 0, 0, 0.2561], ["La", "8g", 0, 0.5, 0.1038], ["Au", "2a", 0, 0, 0], ["Ga", "2b", 0, 0, 0.5]]}}, "values": {"formation_energy_eV_per_atom": -0.356, "energy_above_hull_meV_per_atom": 71, "cohesive_energy_eV_per_atom": 4.09, "band_gap_eV": 0.0, "states_at_fermi_level_per_eV_per_atom": 0.97, "unenhanced_sommerfeld_coefficient_mJ_per_K2_per_mol_of_atoms": 2.28, "density_g_per_cm3": 7.38, "volume_Å3_per_atom": 30.93, "magnetic_order": "none", "formation_energy_with_spin_orbit_eV_per_atom": -0.356, "band_gap_with_spin_orbit_eV": 0.0, "states_at_fermi_level_with_spin_orbit_per_eV_per_atom": 0.98, "dimensions_of_bonding": 3, "is_polar": false, "nearest_neighbours_Å": {"La–Au": 3.26, "La–Ga": 3.26, "La–La": 3.34}, "neighbours": {"La1": "12 La (4 at 3.34, 4 at 3.92 and 4 at 4.03 Å) and 1 Ga at 3.56 Å", "La2": "2 Au at 3.26 Å, 2 Ga at 3.26 Å and 9 La (2 at 3.34, 1 at 3.41 and 6 at 3.92 Å)", "Au": "8 La at 3.26 Å [cube]", "Ga": "10 La (8 at 3.26 and 2 at 3.56 Å)"}, "shortest_distances_of_other_pairs_Å": {"Au–Ga": 3.92}, "lowest_mixture_of_other_formulas": [{"formula": "La3Ga", "space_group": "P2_1/c", "share_of_atoms": 0.5, "formation_energy_eV_per_atom": -0.38, "structure_is_from": "our own calculations"}, {"formula": "La2Au", "space_group": "Pnma", "share_of_atoms": 0.375, "formation_energy_eV_per_atom": -0.632, "structure_is_from": "the Materials Project"}, {"formula": "La", "share_of_atoms": 0.125}], "energy_above_that_mixture_meV_per_atom": 71}, "notes_on_the_results": {"notes": ["DFT reaches this structure both by itself and after a learned potential has taken the relaxation's first steps. No distortion of lower symmetry was looked for, except any that an order of spins or orbitals brings, so the crystal may be unstable against one.", "No lower state came from starting with parallel or opposed spins."]}, "run_times": {"relaxation_and_ground_state": ["The learned potential PET-MAD, first guess at the structure, which DFT may not use (8 atoms): 16 s on 4 vCPUs (AMD EPYC).", "r²SCAN single point, 14 runs (8 atoms): from 10 s (147 k-points, light settings) to 34 s (147 k-points, spin-polarised, light settings) on 4 vCPUs, summing to 5.0 min.", "r²SCAN single point, 5 runs (16 atoms, spin-polarised, light settings): from 16 s (100 k-points) to 45 s (128 k-points) on 16 vCPUs (AMD EPYC), summing to 2.1 min.", "r²SCAN relaxation, 4 runs (8 atoms, spin-polarised): from 18 s to 52 s (both of those: 200 k-points, 7 steps) on 16 vCPUs (AMD EPYC), summing to 2.5 min.", "r²SCAN relaxation, 2 runs (8 atoms): 19 s (147 k-points, 5 steps) and 27 s (75 k-points, spin-polarised, 4 steps) on 4 vCPUs (AMD EPYC).", "r²SCAN single point with band energies (8 atoms, 200 k-points, bands at 87 k-points): 30 s on 4 vCPUs (AMD EPYC).", "r²SCAN single point with density of states (8 atoms, 72 k-points, 576-point k-mesh for the density of states): 26 s on 4 vCPUs (AMD EPYC).", "r²SCAN+SOC single point with density of states (8 atoms, 72 k-points, 576-point k-mesh for the density of states): 25 s on 16 vCPUs (AMD EPYC).", "Together these used 1.8 vCPU-hours."]}}